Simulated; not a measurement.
{"formula": "V5Si3", "space_group": "I4/mcm", "property": "dilute substitutional solute", "of": {"solute": "Ga"}, "method": {"name": "r²SCAN supercell, relaxed in a fixed cell and corrected for its strain", "program": "dft", "known_error": "In pure non-magnetic metals, plain r²SCAN missed 22 measured heats of solution by 0.13 eV on average and up to 0.5, 32 changes of volume by 0.6 Å³ and up to 3.8, with transition metals' the worst, and 18 bindings with a vacancy by 0.07 eV and up to 0.2, and all three heats at saturation were 0.3 to 0.7 eV too high; no compound was checked."}, "notes": ["One atom of Ga took the place of one of Si or V in a supercell of 48 atoms that repeats every 9.4 Å, and the atoms were relaxed in the fixed cell. Each of four unlike sites was calculated.", "An element's sites are numbered in the order in which the structure lists them."], "values": {"replaces": "Si", "site": ["Si", "8h", 0.1659, 0.6659, 0], "heat_of_solution_from_its_element_eV": -0.19, "chemical_potential_of_the_replaced_atom_for_that_heat_from_its_element_eV": -1.19, "heat_of_solution_at_saturation_eV": 0.13, "change_of_volume_Å3_per_solute_atom": 2.3}, "structure": {"cell": {"a": 9.351, "c": 4.697}, "sites": [["V", "4b", 0, 0.5, 0.25], ["V", "16k", 0.0745, 0.2246, 0], ["Si", "4a", 0, 0, 0.25], ["Si", "8h", 0.1659, 0.6659, 0]], "relaxed_in": "r²SCAN", "starting_structure": "a measured one from the Crystallography Open Database"}, "ground_state": {"method": "r²SCAN", "program": "dft", "energy_above_hull_meV_per_atom": 0, "magnetic_order": "none"}, "notes_on_the_results": {"notes": ["Its heat of solution on Si2 is −0.19 eV, counted from α-Ga (space group Cmce), so dissolving it gives off heat. That is for the growth of the host that favours the solute most, with a chemical potential, counted from the element at 0 K, of −1.19 eV for Si, in equilibrium with solid V₃Si from the Materials Project. The heat would be −0.14 eV on Si1, 0.89 eV on V1 and 1.13 eV on V2, in the growth that favours each. So those differences needn't be site preferences. The Ga prefers the site of Si2 to that of V1 by 1.62 eV where the host is grown poorest in Si, and the site of Si2 to that of V1 by 0.18 eV where it is poorest in V. At saturation the heat on Si2 is 0.13 eV, with chemical potentials, counted from the elements at 0 K, of −0.31 eV for Ga and −1.19 eV for Si, in equilibrium with solid V₃Si from the Materials Project and solid V₂Ga₅ from the Materials Project. The higher the heat at saturation, the less dissolves.", "With the Ga on Si2, relaxing moves the nearest atoms: 10 V by 0.03 Å outwards on average. The Ga stays on the site, and as nearest neighbours has 10 V at 2.51 to 2.72 Å. By the cell's stress and the host's bulk modulus, each atom of Ga would swell the crystal by 2.3 Å³, or 18% of a mean atom's volume. This state has no moments, and no run started with one on the solute.", "On Si1 the Ga would change the volume by +2.6 Å³, and has 2 Si at 2.36 Å and 8 V at 2.55 Å. On V1 it would change the volume by +1.8 Å³, and has 2 V at 2.42 Å and 4 Si at 2.55 Å. On V2 it would change the volume by +2.6 Å³, and has 6 Si at 2.46 to 2.79 Å and 5 V at 2.61 to 2.77 Å.", "No site between the atoms was calculated. Each cell was relaxed again after the Ga had been pushed 0.3 Å off its place, so that no symmetry could hold it. That gained no more than 0.02 eV. A lower form may still have been missed. Zero-point motion and the entropy of vibrations are left out."]}, "run_times": {"this_property": ["Choice of a supercell: 1 s on 16 vCPUs (Intel Xeon).", "r²SCAN single point (16 atoms, 648 k-points): 16 s on 4 vCPUs (AMD EPYC 9R45).", "r²SCAN single point, 10 runs: from 11 s (16 atoms, 648 k-points) to 2.3 min (48 atoms, 6×6×6 k-mesh) on 16 vCPUs (AMD EPYC), summing to 11 min.", "r²SCAN relaxation in a fixed cell, 12 runs (48 atoms, 3×3×3 k-mesh): from 31 s (4 steps) to 95 s (5 steps) on 16 vCPUs, summing to 9.7 min.", "Together these used 5.5 vCPU-hours.", "Its runs, timed or not, include those on the perfect crystal, but not any shared ones behind its elements' energies and its competing phases."]}}